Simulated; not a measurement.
{"material": "amorphous SiO₂/largely crystalline HfO₂ with an oxide layer of 75% Y and 25% Ga", "family": "dipole layers between amorphous silica and largely crystalline hafnia", "design": {"dopant": "Ga", "codopant": "Y", "share": 75}, "added_cations_1e14_per_cm2": {"Ga": 1.81, "Y": 5.44}, "method": "Learned potentials made this structure. NEP89 quenched the two films, and PET-MAD relaxed them, and then, with every mass set to 25 u, melted the middle of the stack at 5000 K, held it at 3200 K for 4.5 ps, cooled it to 1400 K in 9 ps and then to 100 K, and relaxed it. r²SCAN at 500 eV (PAW, Γ point, dipole correction) then relaxed it for up to 12 steps, towards 0.12 eV/Å. Atoms tagged 0 stayed where the potentials put them, and those tagged 2 moved as one body. The undoped stacks' and crystalline oxides' values were calculated beforehand in the DFT code, with the same PAW files. A threshold shift is the vacuum step of a blank, which is the same stack with a layer of HfO₂, less this stack's.", "check_against_measurements": "This method missed its check: for six elements, differences between mean shifts were 0.32 V off, where 0.25 was allowed and predicting no change gives 0.44. That supports a large change's direction, and not its size. The other quantities are unchecked. No measured shift was compared for Ga. Measured with Y alone, in other stacks: −0.14 V for 0.1 nm of its oxide, and −0.22 V for 0.7 nm (Zheng et al., IEEE Transactions on Electron Devices, 2022).", "limits": "There is no silicon channel, gate metal or fixed charge, and the layer was put at the interface by hand. The potentials have no explicit long-range electrostatics. PET-MAD's energies favour large dipoles more than r²SCAN's do, so it probably exaggerates differences between layers. The slab's free faces can set its gap. The melt's height is fixed by an assumed volume for each oxide, which the added thickness mostly repeats.", "note": "This is one small glass. Its step scatters from glass to glass by 0.6 to 1.2 V, depending on the layer, so only the mean of many is a prediction. A state's shares are as the DFT code divides it among the atoms, and another division would give other shares.", "zero_of_the_shifts": "The blank only adds HfO₂ to HfO₂, which should shift nothing, yet its vacuum step lies 0.26 ± 0.05 V from that of the stack with no layer, for an unknown cause. So the zero of these shifts is unsure by about that much, and those from the blank were mostly more negative than the measured ones. This layer's mean shift is negative from the blank and positive from the stack with no layer, so the calculation doesn't show which way it moves a threshold.", "threshold_shift_of_all_cells_V": {"mean": -0.229, "standard_error": 0.067, "cells": 128, "mean_from_the_stack_with_no_layer": 0.036}, "r2SCAN": {"vacuum_step_hafnia_less_silica_eV": -0.31, "slab_gap_eV": 3.945, "highest_filled_state_shares": {"O": 0.95, "Si": 0.0, "Hf": 0.05, "Ga": 0.0, "Y": 0.0}, "lowest_empty_state_shares": {"O": 0.6, "Si": 0.16, "Hf": 0.02, "Ga": 0.01, "Y": 0.2}, "threshold_shift_V": -1.041, "largest_force_left_eV_per_angstrom": 0.09, "dopants": {"Ga": {"effective_coordination_number": 4.12, "oxygen_bond_angstrom": 1.881, "share_of_its_oxygens_on_Si": 0.11, "share_of_its_oxygens_on_Hf": 0.78}, "Y": {"effective_coordination_number": 4.36, "oxygen_bond_angstrom": 2.209, "share_of_its_oxygens_on_Si": 0.33, "share_of_its_oxygens_on_Hf": 0.56}}, "Si_O_Si_bridges": 43, "oxygens_on_one_Si": 10, "O_O_bonds": 0}, "structure_from_the_learned_potentials": {"cell_angstrom": [10.5, 10.5, 29.0], "elements": "O O O O Si O O Si O Si O Si O O O O O Si Si O O Si Si Si O Si O O O Si O O O Si Si O O O Si O Si O O Si O Si O O Si O O O O O Si O O O O O O Si O Si Si O O O Si O O Si O O Hf O O O O O Hf O Hf Hf O O O Hf Hf O Hf Hf O O Hf Hf O O O O O O O O O Hf O O Hf Hf O O O O O O O Hf O O O Hf Hf Hf O Hf Hf O O O Hf O O O Hf O O O Hf O Hf O Hf O O O Ga Y O Y O O Y Y Y Y O O O O O Ga O O", "tags": "11101010110011101010101001111111010100000111000000000001100111001111000111221212221211212222211111112212122121221211212111211122221221122111212211111111111111111111", "positions_angstrom": [[3.644, 5.345, 11.718], [8.21, 7.904, 10.048], [9.798, 2.62, 12.02], [5.884, 2.443, 5.543], [0.816, 2.332, 11.449], [0.564, 1.267, 5.458], [7.481, 9.328, 15.39], [8.22, 1.629, 8.343], [8.939, 5.86, 9.062], [4.293, 5.069, 10.274], [4.979, 0.571, 7.308], [3.121, 4.092, 7.726], [9.434, 0.045, 11.443], [2.972, 8.142, 9.661], [2.057, 7.993, 14.538], [8.508, 2.124, 5.303], [0.913, 9.689, 9.856], [9.2, 8.319, 5.92], [1.43, 8.323, 9.114], [8.0, 7.351, 5.314], [5.56, 0.999, 9.831], [5.835, 0.018, 8.561], [0.494, 10.064, 11.41], [1.862, 1.843, 8.82], [3.276, 1.653, 5.674], [4.432, 7.743, 9.099], [8.366, 1.94, 9.906], [3.224, 5.005, 9.07], [1.636, 3.662, 11.798], [2.367, 4.869, 12.621], [7.426, 1.609, 12.413], [1.318, 6.129, 12.712], [7.012, 6.582, 7.591], [9.525, 6.685, 10.325], [3.934, 6.487, 6.212], [5.134, 6.539, 10.061], [9.583, 1.3, 7.54], [5.411, 6.386, 5.518], [4.66, 1.943, 6.492], [0.157, 7.94, 5.271], [6.974, 6.236, 5.99], [6.993, 5.688, 13.697], [3.172, 1.916, 9.781], [8.657, 1.507, 11.454], [1.915, 0.639, 7.728], [9.534, 1.0, 5.936], [1.792, 3.168, 7.858], [2.84, 7.321, 5.353], [8.152, 7.243, 8.551], [7.395, 0.229, 8.155], [2.162, 9.77, 5.467], [4.149, 7.168, 7.654], [7.429, 4.682, 5.671], [3.195, 5.057, 6.438], [1.643, 8.293, 5.85], [6.039, 10.32, 17.388], [9.052, 6.146, 11.73], [9.048, 9.944, 5.669], [7.467, 2.858, 7.585], [0.498, 7.188, 9.877], [5.154, 3.706, 10.256], [7.535, 10.23, 16.748], [4.41, 3.12, 7.582], [1.981, 0.748, 6.083], [4.614, 2.122, 10.553], [0.636, 2.061, 9.847], [5.49, 8.975, 8.992], [4.54, 2.033, 12.128], [7.337, 3.072, 5.977], [9.196, 7.953, 7.523], [1.437, 8.235, 7.447], [0.968, 7.574, 13.424], [7.463, 3.338, 20.125], [9.161, 3.563, 17.708], [2.271, 0.432, 23.301], [0.519, 6.83, 23.726], [0.382, 2.086, 16.152], [2.275, 9.678, 21.717], [7.586, 8.347, 20.038], [5.772, 9.686, 21.714], [9.27, 0.433, 23.299], [5.772, 7.159, 21.914], [7.991, 2.116, 18.663], [5.771, 0.435, 23.298], [1.566, 4.956, 17.888], [8.158, 6.56, 16.465], [5.771, 1.909, 21.908], [10.207, 5.512, 17.365], [7.522, 8.272, 22.197], [7.522, 4.39, 23.67], [5.771, 5.685, 23.302], [0.523, 3.018, 22.199], [4.023, 4.389, 23.674], [0.942, 2.939, 19.788], [7.592, 6.999, 18.406], [0.936, 1.82, 17.979], [5.712, 7.948, 18.196], [6.542, 5.309, 18.196], [3.958, 3.099, 20.102], [4.048, 0.224, 18.949], [0.521, 4.388, 23.671], [9.272, 7.154, 21.905], [8.467, 9.132, 17.666], [7.524, 6.832, 23.724], [4.405, 6.096, 16.333], [7.522, 3.022, 22.197], [2.271, 7.151, 21.911], [3.433, 10.164, 16.068], [4.02, 8.27, 22.201], [9.3, 8.218, 15.67], [7.522, 9.64, 23.672], [0.52, 9.638, 23.668], [9.284, 6.226, 18.957], [2.272, 1.901, 21.91], [7.383, 0.384, 19.633], [4.09, 8.429, 20.157], [4.019, 6.831, 23.729], [5.666, 4.069, 19.525], [9.273, 1.904, 21.91], [0.286, 7.375, 16.759], [5.486, 0.839, 15.101], [2.407, 4.254, 19.627], [4.021, 3.021, 22.199], [2.45, 9.422, 19.492], [5.943, 2.509, 18.189], [1.774, 9.028, 16.31], [2.271, 5.681, 23.303], [5.771, 4.437, 21.716], [4.021, 1.581, 23.725], [4.023, 9.639, 23.674], [4.582, 1.387, 16.932], [7.52, 1.582, 23.723], [9.269, 9.682, 21.714], [2.701, 8.057, 17.965], [5.68, 9.64, 19.446], [9.272, 4.431, 21.713], [0.521, 1.579, 23.729], [0.501, 8.805, 20.023], [9.198, 9.714, 19.632], [9.941, 7.276, 14.014], [9.271, 5.684, 23.297], [9.75, 1.018, 18.971], [0.522, 8.267, 22.196], [2.274, 4.43, 21.718], [2.877, 2.507, 17.509], [8.132, 1.216, 16.714], [9.291, 2.914, 15.918], [5.94, 2.358, 13.743], [0.041, 9.698, 15.589], [6.379, 5.054, 15.881], [0.78, 8.754, 12.31], [2.818, 4.38, 14.038], [9.102, 4.986, 13.627], [5.189, 9.245, 14.929], [2.974, 4.353, 16.106], [6.693, 7.049, 12.049], [4.913, 3.289, 15.783], [1.479, 10.407, 17.976], [1.326, 0.866, 11.98], [10.206, 4.678, 15.468], [5.671, 8.439, 13.051], [4.18, 6.914, 18.004], [4.041, 5.476, 19.163], [7.862, 3.454, 14.864]]}, "structure_after_r2SCAN": {"cell_angstrom": [10.5, 10.5, 29.0], "elements": "O O O O Si O O Si O Si O Si O O O O O Si Si O O Si Si Si O Si O O O Si O O O Si Si O O O Si O Si O O Si O Si O O Si O O O O O Si O O O O O O Si O Si Si O O O Si O O Si O O Hf O O O O O Hf O Hf Hf O O O Hf Hf O Hf Hf O O Hf Hf O O O O O O O O O Hf O O Hf Hf O O O O O O O Hf O O O Hf Hf Hf O Hf Hf O O O Hf O O O Hf O O O Hf O Hf O Hf O O O Ga Y O Y O O Y Y Y Y O O O O O Ga O O", "tags": "11101010110011101010101001111111010100000111000000000001100111001111000111221212221211212222211111112212122121221211212111211122221221122111212211111111111111111111", "positions_angstrom": [[3.76, 5.25, 11.706], [8.234, 7.818, 10.075], [9.838, 2.554, 12.023], [5.884, 2.443, 5.543], [0.86, 2.26, 11.452], [0.564, 1.267, 5.458], [7.618, 9.04, 15.266], [8.22, 1.629, 8.343], [8.968, 5.839, 8.963], [4.347, 5.035, 10.234], [4.979, 0.571, 7.308], [3.121, 4.092, 7.726], [9.475, -0.008, 11.394], [2.992, 8.11, 9.668], [2.183, 7.807, 14.379], [8.508, 2.124, 5.303], [0.933, 9.646, 9.831], [9.2, 8.319, 5.92], [1.452, 8.282, 9.109], [8.0, 7.351, 5.314], [5.568, 0.981, 9.831], [5.835, 0.018, 8.561], [0.528, 9.995, 11.388], [1.862, 1.843, 8.82], [3.276, 1.653, 5.674], [4.451, 7.73, 9.099], [8.4, 1.944, 9.898], [3.23, 4.99, 9.075], [1.713, 3.569, 11.754], [2.45, 4.782, 12.565], [7.454, 1.485, 12.352], [1.418, 6.042, 12.517], [7.012, 6.582, 7.591], [9.566, 6.574, 10.269], [3.934, 6.487, 6.212], [5.169, 6.508, 10.018], [9.583, 1.3, 7.54], [5.411, 6.386, 5.518], [4.66, 1.943, 6.492], [0.157, 7.94, 5.271], [6.974, 6.236, 5.99], [7.106, 5.508, 13.649], [3.186, 1.907, 9.756], [8.7, 1.442, 11.423], [1.915, 0.639, 7.728], [9.534, 1.0, 5.936], [1.792, 3.168, 7.858], [2.84, 7.321, 5.353], [8.152, 7.243, 8.551], [7.395, 0.229, 8.155], [2.162, 9.77, 5.467], [4.149, 7.168, 7.654], [7.429, 4.682, 5.671], [3.195, 5.057, 6.438], [1.643, 8.293, 5.85], [6.202, 10.03, 17.27], [9.118, 5.94, 11.634], [9.048, 9.944, 5.669], [7.467, 2.858, 7.585], [0.526, 7.127, 9.832], [5.204, 3.673, 10.174], [7.69, 9.942, 16.622], [4.41, 3.12, 7.582], [1.981, 0.748, 6.083], [4.629, 2.116, 10.529], [0.645, 2.02, 9.851], [5.5, 8.968, 8.969], [4.556, 2.04, 12.099], [7.337, 3.072, 5.977], [9.196, 7.953, 7.523], [1.437, 8.235, 7.447], [1.052, 7.434, 13.298], [7.629, 3.012, 19.988], [9.297, 3.283, 17.577], [2.452, 0.088, 23.162], [0.7, 6.487, 23.586], [0.508, 1.81, 16.025], [2.456, 9.335, 21.578], [7.756, 8.042, 19.903], [5.953, 9.342, 21.574], [9.452, 0.089, 23.16], [5.953, 6.815, 21.775], [8.155, 1.805, 18.531], [5.952, 0.092, 23.158], [1.695, 4.641, 17.765], [8.32, 6.281, 16.351], [5.952, 1.565, 21.768], [10.36, 5.22, 17.23], [7.704, 7.929, 22.058], [7.703, 4.046, 23.531], [5.952, 5.341, 23.163], [0.704, 2.674, 22.06], [4.204, 4.046, 23.535], [1.118, 2.605, 19.66], [7.768, 6.703, 18.29], [1.076, 1.52, 17.84], [5.884, 7.663, 18.047], [6.713, 5.025, 18.101], [4.141, 2.781, 19.969], [4.22, -0.088, 18.834], [0.703, 4.044, 23.531], [9.453, 6.81, 21.765], [8.629, 8.851, 17.536], [7.706, 6.489, 23.585], [4.576, 5.862, 16.212], [7.704, 2.679, 22.057], [2.453, 6.807, 21.772], [3.585, 9.845, 15.998], [4.202, 7.927, 22.062], [9.443, 7.955, 15.566], [7.703, 9.297, 23.533], [0.701, 9.294, 23.529], [9.469, 5.956, 18.826], [2.453, 1.558, 21.77], [7.558, 0.078, 19.503], [4.266, 8.099, 20.01], [4.201, 6.487, 23.59], [5.838, 3.751, 19.404], [9.454, 1.56, 21.77], [0.452, 7.086, 16.61], [5.577, 0.566, 15.019], [2.579, 3.91, 19.492], [4.202, 2.678, 22.06], [2.622, 9.106, 19.369], [6.105, 2.21, 18.052], [1.903, 8.742, 16.208], [2.452, 5.338, 23.163], [5.952, 4.093, 21.576], [4.202, 1.238, 23.586], [4.204, 9.296, 23.535], [4.718, 1.088, 16.861], [7.702, 1.239, 23.584], [9.45, 9.338, 21.575], [2.849, 7.745, 17.842], [5.86, 9.33, 19.333], [9.454, 4.087, 21.574], [0.703, 1.236, 23.589], [0.674, 8.487, 19.881], [9.382, 9.411, 19.507], [10.05, 7.054, 13.886], [9.452, 5.34, 23.157], [9.913, 0.712, 18.836], [0.704, 7.924, 22.057], [2.455, 4.086, 21.579], [3.027, 2.228, 17.422], [8.282, 0.93, 16.569], [9.418, 2.644, 15.786], [5.986, 2.153, 13.734], [0.177, 9.434, 15.496], [6.54, 4.816, 15.794], [0.796, 8.669, 12.256], [2.848, 4.315, 13.998], [9.19, 4.745, 13.52], [5.306, 8.951, 14.891], [3.154, 4.122, 16.034], [6.767, 6.859, 12.016], [5.049, 3.056, 15.681], [1.64, 10.112, 17.866], [1.361, 0.791, 11.967], [10.322, 4.407, 15.32], [5.706, 8.224, 12.973], [4.351, 6.64, 17.902], [4.194, 5.144, 18.989], [7.961, 3.215, 14.776]]}, "run_times": ["melt and quench of 2 cells with the learned potential PET-MAD, 64 runs (164 atoms): 2,831 to 5,038 s each on 4 vCPUs (AMD EPYC, Intel Xeon).", "r²SCAN relaxation, 128 runs (164 atoms): 103 to 878 s each on 16 vCPUs (AMD EPYC, Intel Xeon).", "HSE06 single point, 4 runs (164 atoms): 434 to 702 s each on 16 vCPUs (AMD EPYC, Intel Xeon)."]}